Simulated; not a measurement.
{"formula": "C18H18Br2N2", "space_group": "P2_1/c", "property": "point defect", "of": {"defect": "C vacancy", "site_is_one_of": [["C", "4e", 0.0049, 0.1863, 0.4483], ["C", "4e", 0.0099, 0.0305, 0.2155], ["C", "4e", 0.0559, 0.6169, 0.1899], ["C", "4e", 0.1301, 0.1745, 0.4892], ["C", "4e", 0.1346, 0.0169, 0.2541], ["C", "4e", 0.1866, 0.638, 0.2363], ["C", "4e", 0.193, 0.0906, 0.3905], ["C", "4e", 0.3699, 0.6312, 0.4157], ["C", "4e", 0.433, 0.0105, 0.9675]]}, "method": {"name": "DD-RSH-CAM supercell at one k-point, with the atoms held where r²SCAN+rVV10 left them after a search in PBEsol, and corrected for its size", "program": "VASP 6.6.1, with our DFT code for the band gap and the permittivities, and pydefect 0.10.1 for the correction"}, "notes": ["VASP then ran DD-RSH-CAM on four of the defect's structures and on the perfect cell, with the atoms held. Those are the states that were stable in r²SCAN or might become so, and the hybrid hasn't tested any other charge. The valence-band top is the perfect cell's highest level, moved by r²SCAN's step from its k-point to the true top, and the gap of 5.7 eV is DD-RSH-CAM's by our DFT code. DD-RSH-CAM's share of exact exchange falls from 100% at short range to 34% at long range, which is the inverse of the crystal's electronic permittivity, and is half way between at 0.4 Å.", "Only the nearest neighbours are listed, so longer bonds may be left out.", "The remaining notes are on the crystal's structure and ground state.", "In a crystal of molecules, the gap in r²SCAN+rVV10 was typically 35 to 45% narrower than by G₀W₀ in our tests."], "caution": "Some of these results are doubtful; see the notes after them.", "structure": {"cell": {"a": 11.136, "b": 9.302, "c": 8.221, "beta": 98.41}, "sites": [["C", "4e", 0.0049, 0.1863, 0.4483], ["C", "4e", 0.0099, 0.0305, 0.2155], ["C", "4e", 0.0559, 0.6169, 0.1899], ["C", "4e", 0.1301, 0.1745, 0.4892], ["C", "4e", 0.1346, 0.0169, 0.2541], ["C", "4e", 0.1866, 0.638, 0.2363], ["C", "4e", 0.193, 0.0906, 0.3905], ["C", "4e", 0.3699, 0.6312, 0.4157], ["C", "4e", 0.433, 0.0105, 0.9675], ["H", "4e", 0.039, 0.0264, 0.8885], ["H", "4e", 0.0463, 0.7514, 0.9766], ["H", "4e", 0.1853, 0.5474, 0.6776], ["H", "4e", 0.1775, 0.2293, 0.596], ["H", "4e", 0.2353, 0.6827, 0.1406], ["H", "4e", 0.3879, 0.7073, 0.5184], ["H", "4e", 0.3868, 0.0607, 0.0617], ["H", "4e", 0.4076, 0.6782, 0.311], ["H", "4e", 0.4224, 0.0838, 0.862], ["N", "4e", 0.2401, 0.6097, 0.3803], ["Br", "4e", 0.3646, 0.0757, 0.4434]], "relaxed_in": "r²SCAN+rVV10", "starting_structure": "a measured one from the Crystallography Open Database"}, "values": {"host_band_gap_eV": 5.75, "stable_charges": [0, -1, -2], "further_charges_may_be_stable": true, "transition_levels": [{"charges": "0/-1", "above_valence_band_eV": 3.83, "below_conduction_band_eV": 1.92}, {"charges": "-1/-2", "above_valence_band_eV": 4.92, "below_conduction_band_eV": 0.83}]}, "ground_state": {"method": "r²SCAN+rVV10", "program": "our DFT code", "energy_above_hull_meV_per_atom": 255, "magnetic_order": "none"}, "notes_on_the_results": {"notes": ["Charges from +2 to −2 were calculated, in a supercell of 160 atoms whose images lie 12.4 Å apart. There, at one mean-value k-point, away from Γ, VASP relaxed 20 defect structures with PBEsol, and then, with r²SCAN+rVV10, the best at each charge that the defect held. A relaxation stops, often at its first step in the second functional, once it is predicted to gain under 4 meV more in the first or 8 meV in the second, and that gain is counted. One that runs out of steps may have up to 50 meV left. The size correction (after Kumagai and Oba) uses a static permittivity taken as 2.7 to 4.0 by axis. In our DFT code's perturbation theory with r²SCAN a polar vibration is too near zero in frequency to fix the permittivity, and that vibration is taken as real and very soft. Of the nine sites that C has, only three were calculated.", "A charge of +1 isn't counted, since its last carriers may belong to the host, and stay near the defect only in so small a cell. But it may be a real state of the defect.", "As the Fermi level rises through the gap, the defect's charge seems to go from +1 to 0, then −1, then −2. (+1/0) isn't settled, and came out 0.48 eV above the valence-band top and 5.27 eV below the conduction-band bottom. (0/−1) lies 3.83 eV above the valence-band top and 1.92 eV below the conduction-band bottom. (−1/−2) lies 4.92 eV above the valence-band top and 0.83 eV below the conduction-band bottom.", "Counting from the valence-band top, the study from r²SCAN+rVV10's energies, in HSE06's gap of 4.2 eV, has (0/−1) at 2.99 eV; (−1/−2) at 3.76 eV. That puts (0/−1) 1.16 eV and (−1/−2) 0.39 eV below HSE06's conduction-band bottom.", "At a charge of 0, one H atom nearby moves 2.1 Å, and then has 1 C at 1.10 Å, and 3 atoms have between them formed 1 C–C bond of 1.50 Å and 1 Br–C bond of 1.98 Å. At a charge of −1, with one unpaired electron and 86% of the atoms' spin on four C and one N, its 2 nearest C (at first 1.39 Å away) move about 0.3 Å inwards, and two C have formed a bond of 1.47 Å. At a charge of +1, with one unpaired electron and 69% of the atoms' spin on two C and one N, one H atom nearby moves 2.1 Å, and then has 1 C at 1.10 Å, and 3 atoms have between them formed 1 C–C bond of 1.50 Å and 1 Br–C bond of 1.96 Å. At a charge of −2, its 2 nearest C (at first 1.39 Å away) move about 0.1 Å inwards, and two C have formed a bond of 1.42 Å.", "At a charge of +1, DD-RSH-CAM leaves a force of 2.1 eV/Å, net of any in the perfect cell, on an atom, so that state might gain up to some tenths of an eV by relaxing.", "At a charge of −2 at least one starting structure didn't settle, or rearranged the whole cell, and is left out. It didn't settle on every site, so a lower one may have been missed."], "on_the_method": {"known_error": "This sort of defect wasn't checked systematically, but donors' levels deeper than 0.1 eV were 0.4 eV from measured ones on average, and anion vacancies' 0.2 eV."}}, "run_times": {"this_property": ["Our DFT code, r²SCAN DFPT permittivity and Born charges with their ground state (80 atoms, 12 k-points, further k-points of its own for the field's response): 50 s on 16 vCPUs (Intel Xeon).", "Our DFT code, RPA@r²SCAN dielectric matrix at one q-point with its ground state (80 atoms, 1 k-point, 3,514 empty bands, 100 eV screening cutoff): 3.9 min on 16 vCPUs (Intel Xeon).", "Our DFT code, DD-RSH-CAM single point (80 atoms, 8 k-points): 3.0 min on 32 vCPUs (Intel Xeon).", "Our DFT code, DD-RSH-CAM's screened stand-in single point with band energies (80 atoms, 8 k-points, bands at 1 k-point): 2.9 min on 32 vCPUs (Intel Xeon).", "Our DFT code, r²SCAN single point, 2 runs (80 atoms): 9 s (12 k-points) and 15 s (54 k-points) on 16 vCPUs.", "Our DFT code, r²SCAN single point with band energies, 3 runs (80 atoms): from 21 s (12 k-points, bands at 20 k-points) to 30 s (12 k-points, bands at 51 k-points) on 16 vCPUs (Intel Xeon), summing to 74 s.", "Our DFT code, HSE06 single point with band energies (80 atoms, 8 k-points, bands at 1 k-point): 1.9 min on 32 vCPUs (Intel Xeon).", "Our DFT code, r²SCAN DFPT Γ-point phonons, permittivity and Born charges with their ground state (80 atoms, 12 k-points, further k-points of its own for the field's response): 5.4 min on 16 vCPUs (Intel Xeon).", "pydefect, finite-size charge corrections, 25 runs: 1 to 4 s each on 4 vCPUs (AMD EPYC), summing to 62 s.", "Its runs, timed or not, include those on the perfect crystal, and the semilocal search for the defect's structures."]}}